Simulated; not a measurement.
{"formula": "La3MgN3", "space_group": "P4/mmm", "property": "Bader charges", "method": {"name": "r²SCAN, with Bader's analysis of the density", "program": "our DFT code", "known_error": "In our tests on over 100 crystals, our DFT code's and VASP's mean charges of an element differed by 0.01 e in the median, and by about 0.3 e at most, in perchlorates, where our DFT code's match a calculation with all the electrons."}, "notes": ["Sites are numbered by element in the order of the structure's list, and are given only where an element's atoms differ by 0.05 e or more.", "A Bader charge is not an oxidation state: in a salt it's usually smaller, and in an alloy it also counts how the atoms share the space.", "Our own script averages the atoms' charges, and gives any maximum of the density on a bond between two like atoms of a non-metal or metalloid to those atoms.", "Electrons between the atoms, as in an electride, count as an atom's unless the density has a maximum there."], "caution": "The crystal's structure or ground state is in some doubt; see the notes after the results.", "values": {"mean_charges_e": {"La": 1.67, "Mg": 0.71, "N": -1.9}, "charges_of_unlike_sites_e": {"La1": 1.76, "La2": 1.62, "N1": -1.8, "N2": -1.95}, "mean_basin_volumes_Å3": {"La": 21.4, "Mg": 17.8, "N": 17.7}}, "structure": {"cell": {"a": 3.747, "c": 9.614}, "sites": [["La", "1a", 0, 0, 0], ["La", "2h", 0.5, 0.5, 0.2679], ["Mg", "1b", 0, 0, 0.5], ["N", "1c", 0.5, 0.5, 0], ["N", "2g", 0, 0, 0.2699]], "relaxed_in": "r²SCAN", "starting_structure": "a calculated one from the Alexandria database"}, "ground_state": {"method": "r²SCAN", "program": "our DFT code", "energy_above_hull_meV_per_atom": 61, "magnetic_order": "ferromagnetic", "kind_of_order_is_decided_in_this_method": false}, "notes_on_the_results": {"notes": ["The remaining notes are on the crystal's structure and ground state.", "The magnetic order is undecided, since no order with opposed spins was tried. DFT often gives a metal weak moments that the real one lacks, so this one's may not be real."]}, "run_times": {"this_property": ["Our DFT code, r²SCAN single point with Bader charges (7 atoms, 726 k-points, spin-polarised): 53 s on 4 vCPUs (AMD EPYC)."]}}